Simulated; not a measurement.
{"formula": "Ba(C2H2O4)(C2O4)·2H2O", "space_group": "C2/c", "property": "large polarons", "method": {"name": "r²SCAN+rVV10, by Fröhlich's model and Feynman's solution of it, from the band masses, the Born charges and the vibrations at Γ, with the response to a field in r²SCAN", "program": "dft", "known_error": "In our tests on six simple semiconductors and halides, the electrons' coupling lay within 20% of the value that follows from measurements in five (listed by Devreese, arXiv:cond-mat/0004497) and was half of it in CuCl (whose measured phonon we took from memory), and holes, edges of d or f bands and compounds of Pb, Bi or Po weren't tested."}, "notes": ["Masses are in electron masses, at the polar phonons' energy from each band edge, and α is the Fröhlich coupling. The model leaves out short-range forces, which can trap a carrier whatever its α.", "Here k is in the reciprocal vectors of the cell that is given.", "The remaining notes are on the crystal's structure and ground state.", "The gap in r²SCAN+rVV10 is typically 20 to 30% too narrow, by our tests."], "values": {"electron_frohlich_coupling": null, "electron_polaron_binding_meV": null, "electron_polaron_mass_m_e": null, "hole_frohlich_coupling": null, "hole_polaron_binding_meV": null, "hole_polaron_mass_m_e": null, "mean_longitudinal_polar_phonon_meV": 58}, "structure": {"cell": {"a": 14.295, "b": 5.323, "c": 12.261, "beta": 116.15}, "sites": [["Ba", "4e", 0, 0.1613, 0.25], ["H", "8f", 0.1076, 0.0841, 0.0452], ["H", "8f", 0.1901, 0.2655, 0.8137], ["H", "8f", 0.2324, 0.0814, 0.7489], ["C", "8f", 0.0239, 0.3875, 0.9818], ["C", "8f", 0.2341, 0.1619, 0.5391], ["O", "8f", 0.0111, 0.3575, 0.8776], ["O", "8f", 0.0772, 0.2418, 0.0737], ["O", "8f", 0.1372, 0.1195, 0.4971], ["O", "8f", 0.1881, 0.0896, 0.7901], ["O", "8f", 0.197, 0.4233, 0.3646]], "relaxed_in": "r²SCAN+rVV10", "starting_structure": "a calculated one from the Materials Project"}, "ground_state": {"method": "r²SCAN+rVV10", "program": "dft", "energy_above_hull_meV_per_atom": 49, "magnetic_order": "none"}, "notes_on_the_results": {"notes": ["ε∞ is 2.56 and ε₀ is 7.08, and 1/ε∞ − 1/ε₀, as a mean over directions, is 0.247. The longitudinal polar modes that screen most lie between 15 and 250 meV. One mean stands for them only roughly.", "Electrons, at the zone-boundary point k = (0.5, 0.5, −0.5): their bands are flat in some direction, so they have no mass, and the model doesn't apply.", "Holes, at Γ: the conductivity mass is 9.6, and α uses ⟨√m⟩² = 14. Summed over the polar modes, α is 16.31, and with a mean phonon of 58 meV the length √(ħ/2mω) is 2.2 Å. The polaron is bound by 1810 meV, and its mass is 18000. With the band's anisotropy, the coupling is taken to add to the polaron's mass as α = 18.11 would in a round band. By direction and band, the masses run from about 6.4 to 23 or more, so one mass stands for them only roughly. The polaron's binding and mass are unsure, since so strongly coupled a carrier may well trap itself and hop, which a large polaron's model doesn't describe. None of these numbers for the holes counts as a value, since in r²SCAN+rVV10 another valley at a point near k = (1, 0.37, 0), or a flat stretch of the band, lies within 0.05 eV of their edge, and the model leaves that out."]}, "run_times": {"this_property": ["r²SCAN+rVV10 finite-difference Γ-point phonons with their ground state (42 atoms, 30 k-points): 7.8 min on 16 vCPUs (Intel Xeon).", "r²SCAN DFPT permittivity and Born charges with their ground state (42 atoms, 30 k-points, further k-points of its own for the field's response): 19 s on 16 vCPUs (Intel Xeon).", "r²SCAN+rVV10 single point with band energies, 4 runs (42 atoms, 30 k-points): from 9 s (bands at 15 k-points) to 51 s (bands at 105 k-points) on 16 vCPUs (Intel Xeon), summing to 2.0 min.", "Together these used 2.7 vCPU-hours."]}}